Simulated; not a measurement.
{"formula": "C18H10F6", "space_group": "P-1", "property": "band gap", "method": {"name": "HSE06, without phonons or spin–orbit coupling, but for the values that name the coupling", "program": "dft", "known_error": ""}, "notes": ["Coordinates of k are in the reciprocal axes of the conventional cell."], "structure": {"cell": {"a": 6.863, "b": 6.958, "c": 7.226, "alpha": 87.67, "beta": 79.6, "gamma": 78.7}, "sites": [["C", "2i", 0.0207, 0.3215, 0.2956], ["C", "2i", 0.0241, 0.2357, 0.9674], ["C", "2i", 0.1197, 0.2524, 0.1204], ["C", "2i", 0.1208, 0.1563, 0.785], ["C", "2i", 0.1866, 0.7019, 0.9921], ["C", "2i", 0.1869, 0.6207, 0.6799], ["C", "2i", 0.2956, 0.6294, 0.8218], ["C", "2i", 0.3215, 0.1106, 0.7153], ["C", "2i", 0.3997, 0.023, 0.5359], ["H", "2i", 0.0174, 0.1291, 0.696], ["H", "2i", 0.104, 0.3317, 0.4072], ["H", "2i", 0.2932, 0.9892, 0.4529], ["H", "2i", 0.431, 0.1391, 0.7963], ["H", "2i", 0.4579, 0.5846, 0.7997], ["F", "2i", 0.2865, 0.5544, 0.5103], ["F", "2i", 0.2899, 0.7146, 0.1314], ["F", "2i", 0.3213, 0.195, 0.0985]], "relaxed_in": "r²SCAN+rVV10", "starting_structure": "a measured one from the Crystallography Open Database"}, "values": {"band_gap_eV": 1.96, "gap_type": "direct", "valence_top_at": "zone-boundary point k = (0, 0.5, 0.5)", "conduction_bottom_at": "zone-boundary point k = (0, 0.5, 0.5)", "least_direct_gap_eV": 1.96, "band_gap_with_spin_orbit_eV": 1.96}, "ground_state": {"method": "r²SCAN+rVV10", "program": "dft", "energy_above_hull_meV_per_atom": 291, "band_gap_eV": 1.44, "magnetic_order": "none"}, "notes_on_the_results": {"notes": ["Spin–orbit coupling doesn't change the gap in r²SCAN on this structure, and so is taken not to change HSE06's.", "The remaining notes are on the crystal's structure and ground state.", "Its volume ends 6% smaller than in the measured structure from which it began. The calculation leaves out thermal and zero-point expansion."]}, "run_times": {"this_property": ["HSE06 single point with band energies (34 atoms, 48 k-points, bands at 6 k-points): 23 s on 32 vCPUs (AMD EPYC).", "r²SCAN single point, 2 runs (34 atoms): 5 s (36 k-points) and 12 s (140 k-points) on 16 vCPUs (AMD EPYC).", "r²SCAN single point with band energies, 4 runs (34 atoms, 36 k-points): from 6 s (bands at 15 k-points) to 12 s (bands at 140 k-points) on 16 vCPUs (AMD EPYC), summing to 32 s.", "r²SCAN+SOC single point with band energies (34 atoms, 36 k-points, with a search for the band edges over many further k-points): 16 s on 16 vCPUs (AMD EPYC).", "Together these used 30 vCPU-minutes.", "Of these, the runs added for a study of the band edges with spin–orbit coupling (methods run: r²SCAN, r²SCAN+SOC) used 17 vCPU-minutes.", "A calculation may also rest on runs that weren't added for it."]}}